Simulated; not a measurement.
{"material": "amorphous SiO₂/largely crystalline HfO₂ with an oxide layer of 75% Ag and 25% C", "family": "dipole layers between amorphous silica and largely crystalline hafnia", "design": {"dopant": "C", "codopant": "Ag", "share": 75}, "added_cations_1e14_per_cm2": {"Ag": 5.44, "C": 1.81}, "method": "Learned potentials made this structure. NEP89 quenched the two films, and PET-MAD relaxed them, and then, with every mass set to 25 u, melted the middle of the stack at 5000 K, held it at 3200 K for 4.5 ps, cooled it to 1400 K in 9 ps and then to 100 K, and relaxed it. r²SCAN at 500 eV (PAW, Γ point, dipole correction) then relaxed it for up to 12 steps, towards 0.12 eV/Å. Atoms tagged 0 stayed where the potentials put them, and those tagged 2 moved as one body. The undoped stacks' and crystalline oxides' values were calculated beforehand in the DFT code, with the same PAW files. A threshold shift is the vacuum step of a blank, which is the same stack with a layer of HfO₂, less this stack's. In trials with C alone, no chain of bonds joined the silica to the hafnia in 12 of 16 cells. The shift of such a cell is that of two separate faces with the oxide between them, and not of a bonded gate stack. About half of the carbon was free CO₂.", "check_against_measurements": "This method missed its check: for six elements, differences between mean shifts were 0.32 V off, where 0.25 was allowed and predicting no change gives 0.44. That supports a large change's direction, and not its size. The other quantities are unchecked. No measured shift was compared for Ag. No measured shift was compared for C.", "limits": "There is no silicon channel, gate metal or fixed charge, and the layer was put at the interface by hand. The potentials have no explicit long-range electrostatics. PET-MAD's energies favour large dipoles more than r²SCAN's do, so it probably exaggerates differences between layers. The slab's free faces can set its gap. The melt's height is fixed by an assumed volume for each oxide, which the added thickness mostly repeats.", "note": "This is one small glass. Its step scatters from glass to glass by 0.6 to 1.2 V, depending on the layer, so only the mean of many is a prediction. A state's shares are as the DFT code divides it among the atoms, and another division would give other shares.", "zero_of_the_shifts": "The blank only adds HfO₂ to HfO₂, which should shift nothing, yet its vacuum step lies 0.26 ± 0.05 V from that of the stack with no layer, for an unknown cause. So the zero of these shifts is unsure by about that much, and those from the blank were mostly more negative than the measured ones.", "threshold_shift_of_all_cells_V": {"mean": -0.906, "standard_error": 0.093, "cells": 125, "mean_from_the_stack_with_no_layer": -0.631}, "r2SCAN": {"vacuum_step_hafnia_less_silica_eV": -0.873, "slab_gap_eV": 1.692, "highest_filled_state_shares": {"Si": 0.01, "O": 0.61, "Hf": 0.01, "C": 0.01, "Ag": 0.37}, "lowest_empty_state_shares": {"Si": 0.02, "O": 0.34, "Hf": 0.02, "C": 0.01, "Ag": 0.62}, "threshold_shift_V": -0.636, "largest_force_left_eV_per_angstrom": 1.319, "dopants": {"Ag": {"effective_coordination_number": 2.7, "oxygen_bond_angstrom": 2.258, "share_of_its_oxygens_on_Si": 0.57, "share_of_its_oxygens_on_Hf": 0.29}, "C": {"effective_coordination_number": 2.49, "oxygen_bond_angstrom": 1.231, "share_of_its_oxygens_on_Si": 0.0, "share_of_its_oxygens_on_Hf": 0.4}}, "Si_O_Si_bridges": 46, "oxygens_on_one_Si": 4, "O_O_bonds": 0}, "structure_from_the_learned_potentials": {"cell_angstrom": [10.5, 10.5, 29.0], "elements": "Si O O O O O O Si O Si O O Si O Si Si O O O O O O O Si O Si Si Si O Si O O Si O Si O O O Si Si O O O O O O Si Si O O O O O O Si Si O O O O O Si Si O O O O Si O Si O Si O Hf Hf O Hf Hf Hf O O Hf Hf O O Hf Hf O Hf O O O O O O O Hf O Hf Hf O O O Hf O O O O O O Hf O O Hf O O O Hf O O O Hf O O O Hf O Hf O O O O O O O Hf Hf O Hf Hf O O O O C Ag Ag Ag O O C O Ag Ag O O O O Ag", "tags": "000101010101000101100110101010011100000101101001111000110010110010111110122221212221221211212122211112212211221111111222222112211121212112212111111111111111111", "positions_angstrom": [[4.192, 7.309, 6.27], [10.113, 2.678, 6.946], [5.676, 0.878, 5.148], [4.408, 3.865, 12.852], [7.445, 2.252, 6.654], [5.355, 5.419, 14.793], [2.158, 2.069, 6.425], [5.156, 5.247, 13.246], [2.629, 6.923, 6.043], [1.185, 2.149, 12.398], [1.363, 6.406, 8.371], [2.462, 7.176, 10.726], [7.486, 5.762, 8.605], [6.693, 7.176, 8.492], [5.198, 10.013, 5.967], [8.342, 0.313, 9.752], [8.448, 8.192, 6.404], [7.68, 5.106, 10.043], [8.202, 8.019, 11.473], [10.499, 6.681, 6.003], [5.989, 3.708, 5.28], [3.595, 2.726, 10.607], [0.117, 8.035, 10.365], [3.377, 1.341, 7.22], [9.953, 9.291, 12.909], [1.363, 6.176, 6.743], [9.412, 0.23, 13.58], [5.959, 2.256, 6.03], [7.917, 0.754, 12.989], [1.162, 3.162, 7.106], [6.44, 9.789, 6.988], [9.041, 4.677, 12.285], [1.077, 6.776, 9.969], [9.523, 10.385, 10.747], [8.837, 1.728, 7.251], [5.156, 6.067, 5.911], [8.263, 9.516, 8.807], [6.666, 4.734, 7.65], [5.213, 7.354, 9.108], [0.114, 5.057, 12.304], [4.788, 8.552, 5.364], [5.308, 1.456, 12.366], [4.672, 5.963, 9.853], [4.737, 2.256, 7.13], [6.969, 0.557, 10.566], [1.644, 3.34, 8.662], [6.424, 5.077, 6.056], [6.876, 1.434, 11.93], [7.29, 2.948, 11.558], [2.709, 1.818, 12.894], [0.964, 3.733, 12.667], [8.926, 6.031, 7.921], [8.643, 1.626, 8.858], [3.774, 10.405, 6.636], [4.029, 2.459, 12.178], [7.628, 4.518, 11.541], [4.245, 7.67, 7.868], [7.83, 5.786, 5.556], [4.896, 8.23, 10.475], [1.404, 4.589, 6.42], [0.243, 6.174, 13.482], [9.567, 8.849, 11.337], [8.938, 6.659, 6.411], [8.978, 0.225, 6.639], [0.04, 1.345, 13.175], [2.813, 1.052, 8.718], [0.519, 5.484, 10.778], [2.305, 2.256, 9.712], [1.163, 1.842, 10.789], [4.006, 6.906, 11.036], [6.56, 5.351, 12.409], [8.029, 9.513, 7.196], [4.344, 9.615, 20.059], [9.569, 1.51, 23.425], [4.322, 9.343, 22.324], [0.823, 7.904, 23.848], [6.07, 1.508, 23.426], [0.855, 3.084, 18.546], [9.569, 6.759, 23.424], [2.597, 1.959, 18.158], [2.571, 8.227, 22.032], [7.819, 9.346, 22.327], [2.571, 6.756, 23.421], [4.326, 4.376, 20.173], [0.817, 5.464, 23.791], [0.82, 4.093, 22.322], [9.571, 5.746, 19.68], [7.815, 5.466, 23.798], [2.595, 0.522, 19.694], [0.813, 9.621, 20.207], [7.822, 2.658, 23.851], [9.589, 7.182, 18.054], [6.071, 2.979, 22.036], [2.477, 9.663, 18.225], [7.822, 7.907, 23.852], [4.32, 7.904, 23.85], [7.819, 4.096, 22.325], [2.474, 7.202, 18.154], [7.848, 8.399, 18.576], [6.057, 0.505, 19.669], [7.805, 9.615, 20.193], [2.571, 2.976, 22.03], [4.318, 2.655, 23.85], [4.246, 8.379, 18.322], [7.816, 0.217, 23.8], [9.558, 0.257, 21.84], [9.579, 9.646, 18.278], [6.175, 7.197, 18.074], [0.823, 2.655, 23.849], [2.566, 0.252, 21.839], [2.567, 5.797, 19.67], [7.85, 4.347, 20.147], [4.337, 6.891, 19.796], [4.325, 3.13, 18.576], [4.333, 1.664, 19.979], [5.65, 8.996, 14.686], [9.262, 0.099, 15.158], [0.821, 9.343, 22.323], [9.569, 8.231, 22.036], [6.066, 0.256, 21.84], [0.817, 0.214, 23.793], [4.32, 4.094, 22.323], [2.567, 5.502, 21.838], [7.786, 1.64, 19.973], [6.052, 1.96, 18.137], [6.071, 6.756, 23.424], [6.064, 5.505, 21.838], [6.075, 5.797, 19.671], [0.233, 2.716, 15.9], [0.775, 6.894, 19.985], [4.321, 0.213, 23.795], [9.564, 1.983, 18.252], [6.072, 8.229, 22.036], [0.848, 1.642, 19.974], [9.558, 5.506, 21.839], [7.789, 3.091, 18.549], [9.57, 0.543, 19.733], [9.57, 2.98, 22.036], [2.571, 1.507, 23.423], [0.814, 8.392, 18.599], [4.32, 5.462, 23.794], [9.566, 4.448, 18.104], [6.065, 4.415, 18.216], [0.78, 4.347, 20.141], [9.565, 2.672, 15.87], [6.582, 6.724, 15.9], [7.405, 9.833, 15.844], [6.56, 8.608, 12.732], [7.853, 6.892, 19.956], [4.236, 6.454, 12.552], [4.415, 8.748, 15.032], [2.577, 4.405, 18.222], [1.832, 7.513, 13.899], [8.65, 7.105, 13.682], [8.413, 2.805, 15.876], [6.201, 9.686, 18.136], [3.505, 8.779, 14.179], [4.21, 8.476, 16.283], [9.452, 6.051, 16.089]]}, "structure_after_r2SCAN": {"cell_angstrom": [10.5, 10.5, 29.0], "elements": "Si O O O O O O Si O Si O O Si O Si Si O O O O O O O Si O Si Si Si O Si O O Si O Si O O O Si Si O O O O O O Si Si O O O O O O Si Si O O O O O Si Si O O O O Si O Si O Si O Hf Hf O Hf Hf Hf O O Hf Hf O O Hf Hf O Hf O O O O O O O Hf O Hf Hf O O O Hf O O O O O O Hf O O Hf O O O Hf O O O Hf O O O Hf O Hf O O O O O O O Hf Hf O Hf Hf O O O O C Ag Ag Ag O O C O Ag Ag O O O O Ag", "tags": "000101010101000101100110101010011100000101101001111000110010110010111110122221212221221211212122211112212211221111111222222112211121212112212111111111111111111", "positions_angstrom": [[4.192, 7.309, 6.27], [10.113, 2.678, 6.946], [5.676, 0.878, 5.148], [4.315, 4.004, 12.751], [7.445, 2.252, 6.654], [5.373, 5.366, 14.778], [2.158, 2.069, 6.425], [5.155, 5.293, 13.223], [2.629, 6.923, 6.043], [1.231, 2.161, 12.425], [1.363, 6.406, 8.371], [2.504, 7.11, 10.76], [7.486, 5.762, 8.605], [6.693, 7.176, 8.492], [5.198, 10.013, 5.967], [8.372, 0.314, 9.747], [8.448, 8.192, 6.404], [7.689, 5.13, 10.044], [8.44, 7.928, 11.364], [10.499, 6.681, 6.003], [5.989, 3.708, 5.28], [3.625, 2.734, 10.564], [0.293, 8.137, 10.273], [3.377, 1.341, 7.22], [10.124, 9.324, 12.814], [1.363, 6.176, 6.743], [9.524, 0.189, 13.581], [5.959, 2.256, 6.03], [8.07, 0.827, 12.982], [1.162, 3.162, 7.106], [6.44, 9.789, 6.988], [9.048, 4.904, 12.335], [1.129, 6.786, 9.95], [9.59, 10.411, 10.694], [8.837, 1.728, 7.251], [5.156, 6.067, 5.911], [8.263, 9.516, 8.807], [6.666, 4.734, 7.65], [5.213, 7.354, 9.108], [0.154, 5.144, 12.303], [4.788, 8.552, 5.364], [5.422, 1.658, 12.357], [4.73, 5.979, 9.908], [4.737, 2.256, 7.13], [7.026, 0.57, 10.618], [1.644, 3.34, 8.662], [6.424, 5.077, 6.056], [6.994, 1.506, 11.956], [7.488, 2.985, 11.554], [2.776, 1.895, 12.886], [0.895, 3.738, 12.663], [8.926, 6.031, 7.921], [8.643, 1.626, 8.858], [3.774, 10.405, 6.636], [4.07, 2.54, 12.136], [7.687, 4.576, 11.547], [4.245, 7.67, 7.868], [7.83, 5.786, 5.556], [4.872, 8.28, 10.434], [1.404, 4.589, 6.42], [0.423, 6.269, 13.437], [9.727, 8.876, 11.273], [8.938, 6.659, 6.411], [8.978, 0.225, 6.639], [0.178, 1.317, 13.301], [2.813, 1.052, 8.718], [0.512, 5.527, 10.76], [2.314, 2.259, 9.709], [1.195, 1.848, 10.816], [4.05, 6.942, 11.06], [6.557, 5.352, 12.394], [8.029, 9.513, 7.196], [5.038, 10.658, 19.501], [10.298, 2.563, 22.819], [5.05, 10.396, 21.718], [1.551, 8.957, 23.242], [6.799, 2.561, 22.819], [1.585, 4.097, 17.95], [10.298, 7.812, 22.818], [3.323, 2.953, 17.57], [3.3, 9.279, 21.425], [8.548, 10.399, 21.721], [3.299, 7.809, 22.815], [5.059, 5.409, 19.558], [1.546, 6.516, 23.184], [1.549, 5.145, 21.716], [10.291, 6.773, 19.065], [8.544, 6.519, 23.191], [3.314, 1.542, 19.096], [1.562, 10.657, 19.597], [8.55, 3.711, 23.245], [10.337, 8.148, 17.369], [6.799, 4.031, 21.43], [3.226, 10.661, 17.632], [8.55, 8.96, 23.246], [5.048, 8.957, 23.244], [8.547, 5.149, 21.719], [3.193, 8.183, 17.596], [8.586, 9.45, 17.866], [6.781, 1.513, 19.074], [8.532, 10.645, 19.538], [3.299, 4.029, 21.424], [5.047, 3.708, 23.244], [4.961, 9.404, 17.774], [8.544, 1.27, 23.194], [10.287, 1.31, 21.234], [10.338, 10.626, 17.704], [6.914, 8.148, 17.373], [1.551, 3.707, 23.243], [3.294, 1.305, 21.233], [3.289, 6.797, 19.079], [8.562, 5.408, 19.566], [5.095, 7.922, 19.195], [5.047, 4.117, 17.967], [5.061, 2.693, 19.383], [5.455, 9.707, 13.668], [9.255, -0.23, 15.094], [1.549, 10.395, 21.717], [10.298, 9.284, 21.43], [6.794, 1.308, 21.234], [1.546, 1.266, 23.186], [5.049, 5.146, 21.716], [3.296, 6.555, 21.232], [8.526, 2.67, 19.422], [6.806, 2.949, 17.56], [6.799, 7.809, 22.818], [6.793, 6.558, 21.232], [6.822, 6.817, 19.08], [1.298, 3.947, 15.566], [1.473, 7.932, 19.39], [5.049, 1.266, 23.189], [10.269, 2.949, 17.612], [6.8, 9.282, 21.43], [1.56, 2.676, 19.372], [10.286, 6.559, 21.233], [8.535, 4.08, 18.013], [10.3, 1.549, 19.124], [10.298, 4.033, 21.43], [3.299, 2.56, 22.816], [1.553, 9.393, 18.0], [5.048, 6.515, 23.188], [10.259, 5.411, 17.561], [6.811, 5.407, 17.64], [1.516, 5.398, 19.535], [10.658, 3.878, 15.282], [6.364, 6.921, 15.692], [7.259, 9.514, 14.968], [6.64, 8.731, 12.126], [8.581, 7.96, 19.269], [4.332, 6.604, 12.6], [4.465, 9.427, 14.46], [3.299, 5.404, 17.642], [1.934, 7.779, 13.645], [8.312, 7.117, 13.592], [9.54, 3.844, 14.988], [6.822, 10.619, 17.591], [3.267, 9.348, 14.041], [4.792, 9.286, 15.732], [10.429, 7.146, 15.424]]}, "run_times": ["melt and quench of 2 cells with the learned potential PET-MAD, 64 runs (159 atoms): 2,135 to 7,452 s each on 4 vCPUs (AMD EPYC, Intel Xeon).", "r²SCAN relaxation, 126 runs (159 atoms): 114 to 886 s each on 16 vCPUs (AMD EPYC, Intel Xeon).", "HSE06 single point, 4 runs (159 atoms): 567 to 666 s each on 16 vCPUs (AMD EPYC, Intel Xeon)."]}